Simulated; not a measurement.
{"formula": "Na2Hg2PoO6", "space_group": "C2/m", "property": "refractive index and optical absorption", "method": {"name": "r²SCAN by independent particles, moved to HSE06's gap, without excitons, local fields, phonons or spin–orbit coupling", "program": "dft", "known_error": "In our tests on 54 crystals with direct gaps over 1.2 eV, it missed the refractive index measured below the gap by 3% on average, while Abbe numbers were about a quarter too high, and absorption near the edge was often only half the measured."}, "notes": ["If p, d or f levels of Hg and Po form a band edge, spin–orbit coupling mixes them, which can brighten a weak or forbidden transition, though not one that parity forbids, and can shrink the spread between polarisations.", "The onsets share the error of HSE06's gap. In our tests on 150 semiconductors to which it gave 1 to 4 eV, HSE06 missed the measured gap by 0.3 eV on average, and was up to about 1 eV too narrow in ionic ones.", "Coordinates of k are in the reciprocal axes of the conventional cell.", "The remaining notes are on the crystal's structure and ground state.", "Nearly all the compounds of Po from which the hull is built are copies of like elements' compounds, so a missing competing phase is likelier than usual."], "caution": "The crystal's structure or ground state is in some doubt; see the notes after the results.", "values": {"refractive_index_at_long_wavelengths": 1.99, "electronic_permittivity": 3.97, "refractive_index_at_589_nm": 2.07, "refractive_index_at_589_nm_by_polarisation": {"at 26° from a": 1.97, "along b": 1.98, "at 22° from c": 2.26}, "birefringence_at_long_wavelengths": 0.27, "birefringence_at_589_nm": 0.287, "abbe_number": 15, "onset_of_direct_absorption_at_1_per_μm_eV": 3.08, "onset_above_band_gap_eV": 0.33, "onset_of_direct_absorption_at_10_per_μm_eV": 3.68, "direct_absorption_at_589_nm_per_μm": 0, "efficiency_of_an_ideal_solar_cell_0.5_μm_thick_by_direct_absorption_percent": 3.2}, "structure": {"cell": {"a": 5.926, "b": 10.222, "c": 5.882, "beta": 94.24}, "sites": [["Na", "4g", 0, 0.3402, 0], ["Hg", "4h", 0, 0.1574, 0.5], ["Po", "2a", 0, 0, 0], ["O", "4i", 0.2637, 0, 0.814], ["O", "8j", 0.1524, 0.1517, 0.2047]], "relaxed_in": "r²SCAN", "starting_structure": "a guess, made by putting other elements into another crystal's structure, with its cell estimated from like compounds, by learned potentials and a fit to DFT's volumes"}, "ground_state": {"method": "r²SCAN", "program": "dft", "energy_above_hull_meV_per_atom": 22, "magnetic_order": "none"}, "notes_on_the_results": {"notes": ["Every transition is moved up by 1.00 eV, which makes the least direct gap 3.07 eV, as in HSE06. The band gap in HSE06 is 2.75 eV, and without phonons nothing is absorbed between the two.", "The transition across r²SCAN's least direct gap, at a point near k = (0.14, 0.04, 0.09), is weak: its Kane energy 2|p|²/m is 0.26 eV, as a mean over polarisations. The first transition at that point whose mean Kane energy is 1 eV or more lies 1.33 eV higher.", "Some polarisation reaches 1 per μm at 3.07 eV, and at 3.25 eV all of them do, a spread of 0.18 eV. The first polarisation lies at 38° from c and the last at 27° from a, 83° apart.", "Up to 10 eV, the mean ε₂, smoothed by 0.1 eV, has peaks of 2.1 at 4.4 eV, 2.8 at 5.6 eV, 6.1 at 7.1 eV and 4.2 at 9.3 eV.", "Sunlight (AM1.5G) offers 3.5 mA/cm² above the band gap of 2.75 eV, of which a film 500 nm thick on a mirror, with no reflection at its front, absorbs 1.4 by direct transitions. With only the radiative loss of a perfect absorber with that gap, a film's efficiency would be 3.2%. With so indirect a gap a real film also absorbs with a phonon's help, as silicon does, and could be far more efficient.", "The remaining notes are on the crystal's structure and ground state.", "Spin–orbit coupling narrows the gap in r²SCAN little, if at all. In our tests on such compounds of Pb, Bi or Po, that gap was typically 20 to 30% narrower than HSE06's, which may itself be too wide."]}, "run_times": {"this_property": ["HSE06 single point with band energies (11 atoms, 4×4×4 k-mesh, bands at 2 k-points): 31 s on 16 vCPUs (Intel Xeon).", "r²SCAN single point with independent-particle optics, 2 runs (11 atoms, 96 k-points): 23 s (1 k-point for the optics, 17 empty bands) and 7.6 min (37 empty bands, k·p interpolation between the k-points) on 4 vCPUs (Intel Xeon).", "Together these used 40 vCPU-minutes."]}}